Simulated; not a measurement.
{"formula": "Ti3RhIr2Ga3", "space_group": "P-62m", "property": "plasma frequency and Fermi velocity", "method": {"name": "r²SCAN", "program": "The DFT code and BoltzTraP2 26.3.1", "known_error": "In our tests on 28 metals, its plasma frequencies missed the measured ones by 13% in the median and were mostly too high, most of all in the magnets Fe and FeSn, at 1.7 and 2.6 times the measured."}, "notes": ["BoltzTraP2 interpolated the bands from 144 irreducible k-points. The sums over the Fermi surface are at 300 K, without spin–orbit coupling. The plasma frequency is Drude's, unscreened. All electrons are taken to have one mean free path λ, which isn't calculated. Correlations that make electrons heavier are left out."], "caution": "Some of these results are doubtful; see the notes after them.", "structure": {"cell": {"a": 7.227, "c": 2.965}, "sites": [["Ti", "3f", 0.3807, 0, 0], ["Rh", "1a", 0, 0, 0], ["Ir", "2d", "1/3", "2/3", 0.5], ["Ga", "3g", 0.7133, 0, 0.5]], "relaxed_in": "r²SCAN", "starting_structure": "a calculated one from the Open Quantum Materials Database"}, "values": {"plasma_frequency_eV": 1.29, "rms_fermi_velocity_1e5_m_per_s": 2.68, "resistivity_times_mean_free_path_1e-16_ohm_m2": 82.6, "lowest_plasma_frequency_eV": 1.03, "highest_plasma_frequency_eV": 1.41, "resistivity_times_mean_free_path_along_best_axis_1e-16_ohm_m2": 71.8, "resistivity_times_mean_free_path_along_worst_axis_1e-16_ohm_m2": 118}, "ground_state": {"method": "r²SCAN", "program": "dft", "energy_above_hull_meV_per_atom": 0, "magnetic_order": "none"}, "notes_on_the_results": {"notes": ["The plasma frequency is 1.41 eV in the ab plane and 1.03 along c, with a root mean square of 1.29. On their own k-mesh, these sums have 0.13 states per eV and atom at the Fermi level.", "The resistivity times λ is 71.8 × 10⁻¹⁶ Ω m² in the ab plane and 118 along c, with a harmonic mean of 82.6.", "In this method it has few carriers, whose number rests on a slight overlap of the bands, so these figures are only rough."]}, "run_times": {"this_property": ["r²SCAN single point with band energies, 2 runs (9 atoms, 468 k-points): 23 s (bands at 72 k-points) and 35 s (bands at 144 k-points) on 4 vCPUs (AMD EPYC).", "r²SCAN single point with band energies (9 atoms, 468 k-points, bands at 320 k-points): 17 s on 16 vCPUs (AMD EPYC).", "BoltzTraP2, band interpolation and Boltzmann transport, 2 runs (9 atoms, 7 bands): 3 s (72 irreducible k-points) and 4 s (144 irreducible k-points) on 4 vCPUs (AMD EPYC).", "Together these used 8.9 vCPU-minutes."]}}